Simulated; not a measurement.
{"formula": "K2TlAgBr4", "space_group": "Cmcm", "property": "electric field gradients and quadrupole couplings", "method": {"name": "r²SCAN+rVV10", "program": "dft", "known_error": "In our tests on 74 crystals, 83 quadrupole couplings of various elements lay typically 10% from the measured ones, and within 25% four times in five, though small ones can be far off."}, "notes": ["The gradients are for atoms at rest. Vzz is the tensor's principal value of largest size. A coupling is the size of eQVzz/h, for the isotope's tabulated quadrupole moment Q (Stone, IAEA, INDC(NDS)-0833, 2021). A site's number counts its element's sites in the structure's order.", "Spin–orbit coupling is left out, which can move the gradients at and beside Tl. In our tests it moved some heavy elements' by next to nothing, and Bi's in Bi₂Se₃ by over half.", "We haven't compared a gradient at Tl with measurement, so the known error doesn't cover it.", "The remaining notes are on the crystal's structure and ground state.", "r²SCAN+rVV10 puts Cu's and Ag's filled d levels too high, so such a compound's gap is typically 1 to 2 eV too narrow, and can close.", "With spin–orbit coupling a gap in r²SCAN+rVV10 is usually too narrow, so it needn't be nearer the real one than the gap without."], "caution": "Some of these results are doubtful; see the notes after them.", "structure": {"cell": {"a": 4.534, "b": 14.813, "c": 15.856}, "sites": [["K", "8f", 0, 0.3675, 0.0575], ["Tl", "4c", 0, 0.1206, 0.25], ["Ag", "4c", 0, 0.85, 0.25], ["Br", "4a", 0, 0, 0], ["Br", "4c", 0, 0.4486, 0.25], ["Br", "8f", 0, 0.2752, 0.6261]], "relaxed_in": "r²SCAN+rVV10", "starting_structure": "a calculated one from the Alexandria database"}, "values": {"sites": {"K": {"Vzz_1e21_V_per_m2": 0.78, "asymmetry": 0.09, "isotope": "39K", "quadrupole_coupling_size_MHz": 1.14, "highest_NQR_line_MHz": 0.572}, "Tl": {"Vzz_1e21_V_per_m2": -5.02, "asymmetry": 0.12}, "Ag": {"Vzz_1e21_V_per_m2": -1.5, "asymmetry": 0.96}, "Br1": {"Vzz_1e21_V_per_m2": 1.75, "asymmetry": 0.59, "Vzz_axis": "at 62° to its shortest bond (to K)", "isotope": "79Br", "quadrupole_coupling_size_MHz": 13.0, "highest_NQR_line_MHz": 6.89}, "Br2": {"Vzz_1e21_V_per_m2": -16.2, "asymmetry": 0.96, "Vzz_axis": "along c", "isotope": "79Br", "quadrupole_coupling_size_MHz": 121, "highest_NQR_line_MHz": 69.2}, "Br3": {"Vzz_1e21_V_per_m2": 9.31, "asymmetry": 0.02, "Vzz_axis": "towards a neighbouring Ag", "isotope": "79Br", "quadrupole_coupling_size_MHz": 69.5, "highest_NQR_line_MHz": 34.8}}}, "ground_state": {"method": "r²SCAN+rVV10", "program": "dft", "energy_above_hull_meV_per_atom": 45, "magnetic_order": "none"}, "notes_on_the_results": {"notes": ["By Löwdin's projections, Br1's p orbital along the axis of Vzz holds 1.92 electrons, and the two across it 1.93 each on average; Br2's p orbital along the axis of Vzz holds 1.94 electrons, and the two across it 1.80 each on average; Br3's p orbital along the axis of Vzz holds 1.84 electrons, and the two across it 1.87 each on average. These counts move charge from anions to cations, so they compare only between sites with like neighbours, and to about 0.03 electron. In our tests an imbalance of under 0.2 electron followed the gradient poorly.", "Where the asymmetry is near 1, Vzz's sign and axis say little."]}, "run_times": {"this_property": ["r²SCAN+rVV10 single point with electric field gradients (16 atoms, 80 k-points): 15 s on 16 vCPUs (Intel Xeon).", "r²SCAN+rVV10 single point (16 atoms, 80 k-points): 20 s on 16 vCPUs (Intel Xeon).", "Together these used 9.3 vCPU-minutes."]}}